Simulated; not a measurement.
{"formula": "La4Rh6O19", "space_group": "I23", "property": "orbital make-up of the electronic states", "method": {"name": "r²SCAN, with Löwdin's projections of the states", "program": "our DFT code", "known_error": "In our tests on 61 crystals, our DFT code and VASP agreed within 0.05 eV on a centre and 1 point on a share nine times in ten, but another choice of orbitals often changes a share by 10 to 60% of itself, and typically moves a centre by 0.1 eV, or by 0.3 for an early metal's d and 0.7 for a metal's p."}, "notes": ["Our DFT code projects the states on free atoms' orbitals, made orthogonal by Löwdin's method, and our own script averages over energy, so counts and shares are approximate.", "A shell's centre is the mean energy of the middle 80% of its filled states, over all its element's atoms, and its marks are the means around their 10% and 90% points. Its count includes its share of the bonds, so a formally empty shell has one too.", "What a shell has below the lowest energy that is counted, as in the 2s bands of N, O and F, is left out, so its count can be short.", "Energies are from the Fermi level, and states are counted down to −12 eV. A shell may have gaps between its marks, so its centre is a mean and needn't be a level. Weight in a distant band can pull a mark far out, and the centre too.", "Densities of states are of both spins, and are converged to about 5%, except beside narrow peaks and in dips. Those at the Fermi level are averaged over about 0.1 eV, so beside a steep edge they take in its tail.", "The rest of the states lies in shells that aren't named, such as most elements' outer s, or in no orbital, as between the atoms. Most metals' empty p shells aren't projected on, so their neighbours' counts and shares take in part of that weight.", "The d shell of La is wide enough to take in part of the neighbours' states, so its weight in the filled states and at the Fermi level can be too high.", "The f shell of La is empty in the free atom, so its count is mixed in from other states, and its weight in the filled states and at the Fermi level depends much on the projection.", "The remaining notes are on the crystal's structure and ground state.", "Without a U, r²SCAN can turn an insulating oxide or halide with moments into a metal.", "r²SCAN can give a metal moments that are too large, or that the real one lacks, and can choose the wrong order."], "caution": "The crystal's structure or ground state is in some doubt; see the notes after the results.", "structure": {"cell": {"a": 8.967}, "sites": [["La", "8c", 0.1612, 0.1612, 0.1612], ["Rh", "12e", 0.1611, 0.5, 0], ["O", "2a", 0, 0, 0], ["O", "12d", 0.3489, 0, 0], ["O", "24f", 0.0349, 0.2865, 0.6779]], "relaxed_in": "r²SCAN", "starting_structure": "a calculated one from the Alexandria database"}, "values": {"filled_shells": {"La 5d": {"electrons_per_atom": 1.0, "centre_eV": -3.46, "lower_mark_eV": -6.1, "upper_mark_eV": -1.1}, "La 4f": {"electrons_per_atom": 0.2, "centre_eV": -2.47, "lower_mark_eV": -5.1, "upper_mark_eV": -0.7}, "Rh 4d": {"electrons_per_atom": 6.9, "centre_eV": -3.52, "lower_mark_eV": -6.4, "upper_mark_eV": -0.4}, "O 2p": {"electrons_per_atom": 4.8, "centre_eV": -3.38, "lower_mark_eV": -6.2, "upper_mark_eV": -1.0}}, "states_at_the_fermi_level_per_eV_per_atom": 0.28, "mean_states_per_eV_per_atom_in_ranges_from_the_fermi_level": {"−1.5 to 0 eV": 0.67, "−0.3 to 0 eV": 0.77, "0 to 0.3 eV": 0.19, "0 to 1.5 eV": 0.18}, "shares_at_the_fermi_level_percent": {"Rh 4d": 56, "O 2p": 38, "La 5d": 3, "La 4f": 1, "the rest": 2}, "states_at_the_fermi_level_per_eV_per_atom_of_its_element": {"La 5d": 0.055, "La 4f": 0.02, "Rh 4d": 0.77, "O 2p": 0.16}}, "ground_state": {"method": "r²SCAN", "program": "our DFT code", "energy_above_hull_meV_per_atom": 10, "magnetic_order": "ferromagnetic", "kind_of_order_is_decided_in_this_method": false}, "notes_on_the_results": {"notes": ["Within 1.5 eV of the Fermi level the density of states, per eV and atom and averaged over about 0.1 eV, is highest (1.11) at −0.25 eV. It stays above half of that from −0.47 to −0.08 eV. Within 1.5 eV of the Fermi level it is lowest (0.000) at the upper end of that range.", "The remaining notes are on the crystal's structure and ground state.", "The magnetic order is undecided, since the lowest states are too close to rank with confidence.", "The ground state leaves out spin–orbit coupling, which is strong on Rh, and can change or remove the moments, and with them the order and any gap."]}, "run_times": {"this_property": ["Our DFT code, r²SCAN single point with density of states (29 atoms, 6×6×6 k-mesh, 11×11×11 k-mesh for the density of states, spin-polarised): 2.5 min on 16 vCPUs (AMD EPYC)."]}}